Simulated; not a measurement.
{"formula": "BiTe2", "space_group": "C2/m", "property": "electric field gradients and quadrupole couplings", "method": {"name": "r²SCAN+rVV10", "program": "dft", "known_error": "In our tests on 74 crystals, 83 quadrupole couplings of various elements lay typically 10% from the measured ones, and within 25% four times in five, though small ones can be far off."}, "notes": ["The gradients are for atoms at rest. Vzz is the tensor's principal value of largest size. A coupling is the size of eQVzz/h, for the isotope's tabulated quadrupole moment Q (Stone, IAEA, INDC(NDS)-0833, 2021, and for Bi arXiv:2503.19488). A site's number counts its element's sites in the structure's order. The gradients are calculated with harder PAW data than usual, which can change the gradients at elements other than Bi by about a tenth.", "Spin–orbit coupling is left out, which can move the gradients at and beside Bi and Te. In our tests it moved some heavy elements' by next to nothing, and Bi's in Bi₂Se₃ by over half.", "The remaining notes are on the crystal's structure and ground state.", "Without spin–orbit coupling, the gap in r²SCAN+rVV10 of a compound of Pb, Bi or Po can be far wider than the real one, as it is in PbTe and Bi₂Te₃.", "With spin–orbit coupling a gap in r²SCAN+rVV10 is usually too narrow, so it needn't be nearer the real one than the gap without."], "caution": "The crystal's structure or ground state is in some doubt; see the notes after the results.", "structure": {"cell": {"a": 18.362, "b": 4.422, "c": 13.193, "beta": 128.14}, "sites": [["Bi", "4i", 0.1164, 0, 0.4045], ["Bi", "4i", 0.1969, 0, 0.0854], ["Te", "4i", 0.1542, 0, 0.8325], ["Te", "4i", 0.2954, 0, 0.6616], ["Te", "4i", 0.4082, 0, 0.4494], ["Te", "4i", 0.4624, 0, 0.0645]], "relaxed_in": "r²SCAN+rVV10", "starting_structure": "a guess, made by putting other elements into another crystal's structure, and relaxing or resizing it with learned potentials"}, "values": {"sites": {"Bi1": {"Vzz_1e21_V_per_m2": -25.7, "asymmetry": 0.21, "Vzz_axis": "towards a neighbouring Te", "isotope": "209Bi", "quadrupole_coupling_size_MHz": 262, "highest_NQR_line_MHz": 43.6}, "Bi2": {"Vzz_1e21_V_per_m2": -25.1, "asymmetry": 0.25, "Vzz_axis": "along c (towards a neighbouring Te)", "isotope": "209Bi", "quadrupole_coupling_size_MHz": 256, "highest_NQR_line_MHz": 42.4}, "Te1": {"Vzz_1e21_V_per_m2": 25.4, "asymmetry": 0.02}, "Te2": {"Vzz_1e21_V_per_m2": 31.7, "asymmetry": 0.04}, "Te3": {"Vzz_1e21_V_per_m2": 55.3, "asymmetry": 0.09}, "Te4": {"Vzz_1e21_V_per_m2": 58.6, "asymmetry": 0.07}}}, "ground_state": {"method": "r²SCAN+rVV10", "program": "dft", "energy_above_hull_meV_per_atom": 47, "magnetic_order": "none"}, "notes_on_the_results": {"notes": ["By Löwdin's projections, Bi1's p orbital along the axis of Vzz holds 0.92 electrons, and the two across it 0.86 each on average; Bi2's p orbital along the axis of Vzz holds 0.92 electrons, and the two across it 0.85 each on average. These counts move charge from anions to cations, so they compare only between sites with like neighbours, and to about 0.03 electron. In our tests an imbalance of under 0.2 electron followed the gradient poorly.", "The remaining notes are on the crystal's structure and ground state.", "Learned potentials relaxed some other structures of this formula and put them higher, and DFT didn't calculate them, so one may still be lower."]}, "run_times": {"this_property": ["r²SCAN+rVV10 single point with electric field gradients (12 atoms, 96 k-points, 800 eV cutoff): 32 s on 16 vCPUs (AMD EPYC).", "r²SCAN+rVV10 single point (12 atoms, 96 k-points): 18 s on 16 vCPUs (AMD EPYC).", "Together these used 13 vCPU-minutes."]}}